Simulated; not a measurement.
{"series": "Core levels after a step on α-cristobalite SiO₂(101) with 4.9 single silanols per nm²: first HfL₄ binds at O–H and loses L as HL; and in this step iPrOH replaces the grafted group's L with OiPr, releasing HL", "what_changes": "the ligand L", "about": "These values are gathered from the members' own records, and the series may have further members that aren't given here. A pair of members is compared in the methods that have both. The methods disagree on it if two put it in opposite orders, each by more than any stated margin, and it's otherwise too close to tell if one is within that margin. Signs are counted likewise. A percentage is null where the mean size is within the margin. Agreement between methods doesn't show that they're right.", "quantities": [{"quantity": "Hf 4f7/2 binding energy from the clean face's vacuum level, in eV", "methods_and_checks": ["Plane-wave PAW DFT in VASP 6.6.1, as the difference of total energies with and without a core hole, corrected on a surface for the hole's periodic images. Each functional takes the same structure, which r²SCAN+rVV10 in our DFT code relaxed, mostly from a learned potential's proposal. Each element's binding energies are tied to one measured line, so the functionals' agreement on their size shows little, and it's their changes between members that test them. The runs have a frozen core, and on our test molecules r²SCAN's 2p shifts of Al, Si, P and S were on average 6 to 7% larger than all-electron PySCF's, by up to 0.6 eV, and some metals' were off by as large a share or more. A small shift whose initial- and final-state parts nearly cancel can be off by a larger one. A member with unlike atoms of an element gives the sort that its note names. Unless the quantity names an element, that atom can be of another element from one member to the next, as the one that binds comes first. Outside metals each face has its own zero, its vacuum level, so a change of binding energy between faces includes that of their potentials, and spectra wouldn't show it as it stands. Members can differ in their site and coverage, and their own records have the known errors."], "members": [{"member": "Cl", "note": "4f7/2 of Hf in C3H7Cl2HfO, bonded to O and 2 Cl, and to 2 O of the surface; its sort is unchecked against measurements", "r²SCAN": 22.7, "HSE06": 22.71, "PBEsol": 22.31}, {"member": "NEtMe", "note": "4f7/2 of Hf in C9H23HfN2O, bonded to O and 2 N, and to 2 O of the surface; its sort is unchecked against measurements", "r²SCAN": 21.1, "HSE06": 21.12, "PBEsol": 20.79}], "agreement": {"margin": 0.1, "all methods": {"on_each_member's_sign": {"agree": 2, "disagree": 0}, "on_each_pair's_order": {"agree": 1, "disagree": 0}}, "HSE06 against r²SCAN": {"on_each_member's_sign": {"agree": 2, "disagree": 0}, "on_each_pair's_order": {"agree": 1, "disagree": 0}, "mean_difference": 0.015, "mean_absolute_difference_as_percent_of_the_mean_size": 0.1, "mean_absolute_difference_in_changes_between_members_as_percent_of_their_mean_size": 0.6}, "PBEsol against r²SCAN": {"on_each_member's_sign": {"agree": 2, "disagree": 0}, "on_each_pair's_order": {"agree": 1, "disagree": 0}, "mean_difference": -0.35, "mean_absolute_difference_as_percent_of_the_mean_size": 1.6, "mean_absolute_difference_in_changes_between_members_as_percent_of_their_mean_size": 5.0}}}, {"quantity": "O 1s binding energy from the clean face's vacuum level, in eV", "methods_and_checks": ["Plane-wave PAW DFT in VASP 6.6.1, as the difference of total energies with and without a core hole, corrected on a surface for the hole's periodic images. Each functional takes the same structure, which r²SCAN+rVV10 in our DFT code relaxed, mostly from a learned potential's proposal. Each element's binding energies are tied to one measured line, so the functionals' agreement on their size shows little, and it's their changes between members that test them. The runs have a frozen core, and on our test molecules r²SCAN's 2p shifts of Al, Si, P and S were on average 6 to 7% larger than all-electron PySCF's, by up to 0.6 eV, and some metals' were off by as large a share or more. A small shift whose initial- and final-state parts nearly cancel can be off by a larger one. A member with unlike atoms of an element gives the sort that its note names. Unless the quantity names an element, that atom can be of another element from one member to the next, as the one that binds comes first. Outside metals each face has its own zero, its vacuum level, so a change of binding energy between faces includes that of their potentials, and spectra wouldn't show it as it stands. Members can differ in their site and coverage, and their own records have the known errors."], "members": [{"member": "Cl", "note": "1s of O in C3H7Cl2HfO, bonded to C and Hf; its sort is unchecked against measurements", "r²SCAN": 536.98, "HSE06": 536.95, "PBEsol": 537.11}, {"member": "NEtMe", "note": "1s of O in C9H23HfN2O, bonded to C and Hf; its sort is unchecked against measurements", "r²SCAN": 536.51, "HSE06": 536.49, "PBEsol": 536.62}], "agreement": {"margin": 0.1, "all methods": {"on_each_member's_sign": {"agree": 2, "disagree": 0}, "on_each_pair's_order": {"agree": 1, "disagree": 0}}, "HSE06 against r²SCAN": {"on_each_member's_sign": {"agree": 2, "disagree": 0}, "on_each_pair's_order": {"agree": 1, "disagree": 0}, "mean_difference": -0.025, "mean_absolute_difference_as_percent_of_the_mean_size": 0.0, "mean_absolute_difference_in_changes_between_members_as_percent_of_their_mean_size": 2.1}, "PBEsol against r²SCAN": {"on_each_member's_sign": {"agree": 2, "disagree": 0}, "on_each_pair's_order": {"agree": 1, "disagree": 0}, "mean_difference": 0.12, "mean_absolute_difference_as_percent_of_the_mean_size": 0.0, "mean_absolute_difference_in_changes_between_members_as_percent_of_their_mean_size": 4.3}}}, {"quantity": "C 1s binding energy from the clean face's vacuum level, in eV", "methods_and_checks": ["Plane-wave PAW DFT in VASP 6.6.1, as the difference of total energies with and without a core hole, corrected on a surface for the hole's periodic images. Each functional takes the same structure, which r²SCAN+rVV10 in our DFT code relaxed, mostly from a learned potential's proposal. Each element's binding energies are tied to one measured line, so the functionals' agreement on their size shows little, and it's their changes between members that test them. The runs have a frozen core, and on our test molecules r²SCAN's 2p shifts of Al, Si, P and S were on average 6 to 7% larger than all-electron PySCF's, by up to 0.6 eV, and some metals' were off by as large a share or more. A small shift whose initial- and final-state parts nearly cancel can be off by a larger one. A member with unlike atoms of an element gives the sort that its note names. Unless the quantity names an element, that atom can be of another element from one member to the next, as the one that binds comes first. Outside metals each face has its own zero, its vacuum level, so a change of binding energy between faces includes that of their potentials, and spectra wouldn't show it as it stands. Members can differ in their site and coverage, and their own records have the known errors."], "members": [{"member": "Cl", "note": "1s of C in C3H7Cl2HfO, bonded to H, O and 2 C; its sort is unchecked against measurements", "r²SCAN": 291.96, "HSE06": 292.0, "PBEsol": 291.98}, {"member": "NEtMe", "note": "1s of C in C9H23HfN2O, bonded to H, O and 2 C; its sort is unchecked against measurements", "r²SCAN": 291.74, "HSE06": 291.81, "PBEsol": 291.75}], "agreement": {"margin": 0.1, "all methods": {"on_each_member's_sign": {"agree": 2, "disagree": 0}, "on_each_pair's_order": {"agree": 1, "disagree": 0}}, "HSE06 against r²SCAN": {"on_each_member's_sign": {"agree": 2, "disagree": 0}, "on_each_pair's_order": {"agree": 1, "disagree": 0}, "mean_difference": 0.055, "mean_absolute_difference_as_percent_of_the_mean_size": 0.0, "mean_absolute_difference_in_changes_between_members_as_percent_of_their_mean_size": 13.6}, "PBEsol against r²SCAN": {"on_each_member's_sign": {"agree": 2, "disagree": 0}, "on_each_pair's_order": {"agree": 1, "disagree": 0}, "mean_difference": 0.015, "mean_absolute_difference_as_percent_of_the_mean_size": 0.0, "mean_absolute_difference_in_changes_between_members_as_percent_of_their_mean_size": 4.5}}}, {"quantity": "shift from the substrate's own line, of a surface atom that the species has changed, in eV", "methods_and_checks": ["Plane-wave PAW DFT in VASP 6.6.1, as the difference of total energies with and without a core hole, corrected on a surface for the hole's periodic images. Each functional takes the same structure, which r²SCAN+rVV10 in our DFT code relaxed, mostly from a learned potential's proposal. Each element's binding energies are tied to one measured line, so the functionals' agreement on their size shows little, and it's their changes between members that test them. The runs have a frozen core, and on our test molecules r²SCAN's 2p shifts of Al, Si, P and S were on average 6 to 7% larger than all-electron PySCF's, by up to 0.6 eV, and some metals' were off by as large a share or more. A small shift whose initial- and final-state parts nearly cancel can be off by a larger one. A member with unlike atoms of an element gives the sort that its note names. Unless the quantity names an element, that atom can be of another element from one member to the next, as the one that binds comes first. Outside metals each face has its own zero, its vacuum level, so a change of binding energy between faces includes that of their potentials, and spectra wouldn't show it as it stands. Members can differ in their site and coverage, and their own records have the known errors."], "members": [{"member": "Cl", "note": "1s of surface O bonded to Si, and to Hf of the species; its sort is unchecked against measurements", "r²SCAN": -0.93, "HSE06": -0.93, "PBEsol": -0.88}, {"member": "NEtMe", "note": "1s of surface O bonded to Si, and to Hf of the species; its sort is unchecked against measurements", "r²SCAN": -1.6, "HSE06": -1.6, "PBEsol": -1.55}], "agreement": {"margin": 0.1, "all methods": {"on_each_member's_sign": {"agree": 2, "disagree": 0}, "on_each_pair's_order": {"agree": 1, "disagree": 0}}, "HSE06 against r²SCAN": {"on_each_member's_sign": {"agree": 2, "disagree": 0}, "on_each_pair's_order": {"agree": 1, "disagree": 0}, "mean_difference": 0.0, "mean_absolute_difference_as_percent_of_the_mean_size": 0.0, "mean_absolute_difference_in_changes_between_members_as_percent_of_their_mean_size": 0.0}, "PBEsol against r²SCAN": {"on_each_member's_sign": {"agree": 2, "disagree": 0}, "on_each_pair's_order": {"agree": 1, "disagree": 0}, "mean_difference": 0.05, "mean_absolute_difference_as_percent_of_the_mean_size": 4.0, "mean_absolute_difference_in_changes_between_members_as_percent_of_their_mean_size": 0.0}}}]}